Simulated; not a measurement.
{"formula": "Nb6RhPt", "space_group": "Pm-3", "property": "relaxed structure and formation energy", "method": {"name": "r²SCAN", "program": "dft", "known_error": "On alloys and other crystals with few anions or none in our tests, it missed measured formation enthalpies by 0.05 eV per atom and volumes by 1.5% on average. Its competing phases and elements may have used any of our builds. Put on one zero, their energies agreed within 0.13 meV per atom in nine of ten, but about one magnetic run in fifty ended in another state."}, "notes": ["A learned potential took the relaxation's first steps, and DFT finished it. No distortion of lower symmetry was looked for, except any that an order of spins or orbitals brings, so the crystal may be unstable against one.", "The values with spin–orbit coupling rest on a further run, with no atom moved. All the others leave it out.", "The hull is built from a list of measured and predicted phases of these elements, in the same method. Most of those were relaxed by a learned potential and then loosely by DFT, which in a few left the potential's cell as it was.", "In our tests the cohesive energies of 22 transition metals missed by 0.4 eV per atom on average, and a compound carries its elements' errors in proportion.", "The states at the Fermi level are averaged over about 0.1 eV.", "The formation energy is relative to bcc Nb, fcc Rh and fcc Pt.", "Our list of phases has no other structure of this formula, so none was compared."], "values": {"formation_energy_eV_per_atom": -0.388, "energy_above_hull_meV_per_atom": 0, "cohesive_energy_eV_per_atom": 6.6, "band_gap_eV": 0.0, "states_at_fermi_level_per_eV_per_atom": 0.87, "unenhanced_sommerfeld_coefficient_mJ_per_K2_per_mol_of_atoms": 2.06, "density_g_per_cm3": 10.34, "volume_Å3_per_atom": 17.17, "magnetic_order": "none", "formation_energy_with_spin_orbit_eV_per_atom": -0.395, "band_gap_with_spin_orbit_eV": 0.0, "states_at_fermi_level_with_spin_orbit_per_eV_per_atom": 0.85, "dimensions_of_bonding": 3, "is_polar": false, "nearest_neighbours_Å": {"Nb–Nb": 2.57, "Nb–Rh": 2.88, "Nb–Pt": 2.89}, "neighbours": {"Nb": "10 Nb (1 at 2.57, 1 at 2.59 and 8 at 3.16 Å), 2 Rh at 2.88 Å and 2 Pt at 2.89 Å", "Rh": "12 Nb at 2.88 Å [icosahedron]", "Pt": "12 Nb at 2.89 Å [icosahedron]"}, "lowest_mixture_of_other_formulas": [{"formula": "Nb12RhPt3", "space_group": "Pmmm", "share_of_atoms": 0.667, "formation_energy_eV_per_atom": -0.422, "structure_is_by_analogy": true}, {"formula": "Nb3Rh", "space_group": "Pm-3n", "share_of_atoms": 0.333, "formation_energy_eV_per_atom": -0.315, "structure_is_from": "the Materials Project"}], "energy_above_that_mixture_meV_per_atom": -2}, "structure": {"cell": {"a": 5.16}, "sites": [["Nb", "6f", 0.2489, 0, 0.5], ["Rh", "1a", 0, 0, 0], ["Pt", "1b", 0.5, 0.5, 0.5]], "relaxed_in": "r²SCAN", "before_relaxation": {"source": "a calculated one from the Open Quantum Materials Database", "space_group": "Pm-3", "cell": {"a": 5.184}, "sites": [["Nb", "6f", 0.2496, 0, 0.5], ["Rh", "1a", 0, 0, 0], ["Pt", "1b", 0.5, 0.5, 0.5]]}}, "notes_on_the_results": {"notes": ["The relaxed crystal is itself among the listed phases, one from OQMD.", "No lower state came from starting with parallel or opposed spins."]}, "run_times": {"relaxation_and_ground_state": ["The learned potential PET-MAD, first guess at the structure, which DFT may not use (8 atoms): 12 s on 4 vCPUs (AMD EPYC).", "r²SCAN single point, 14 runs (8 atoms): from 6 s (256 k-points, light settings) to 20 s (250 k-points, spin-polarised, light settings) on 4 vCPUs (AMD EPYC), summing to 2.8 min.", "r²SCAN single point, 4 runs (16 atoms, spin-polarised, light settings): from 8 s (5×5×5 k-mesh) to 19 s (128 k-points) on 16 vCPUs (AMD EPYC), summing to 45 s.", "r²SCAN relaxation (8 atoms, 250 k-points, 4 steps): 9 s on 4 vCPUs (AMD EPYC).", "r²SCAN single point with band energies (8 atoms, 432 k-points, bands at 100 k-points): 15 s on 4 vCPUs (AMD EPYC).", "r²SCAN single point with density of states (8 atoms, 128 k-points, 1,024-point k-mesh for the density of states): 11 s on 4 vCPUs (AMD EPYC).", "r²SCAN+SOC single point with density of states (8 atoms, 128 k-points, 1,024-point k-mesh for the density of states): 11 s on 16 vCPUs (AMD EPYC).", "Together these used 29 vCPU-minutes."]}}